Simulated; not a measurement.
{"formula": "BaGa2I6", "space_group": "R3", "property": "relaxed structure and formation energy", "method": {"name": "r²SCAN+rVV10", "program": "our DFT code", "known_error": "On layered crystals in our tests, it missed measured formation enthalpies by 0.08 eV per atom and volumes by 1.9% on average. Its competing phases and elements may have used any of our builds. Put on one zero, their energies agreed within 0.13 meV per atom in nine of ten, but about one magnetic run in fifty ended in another state."}, "notes": ["The values with spin–orbit coupling rest on a further run, with no atom moved. All the others leave it out. In our tests on six compounds, our DFT code and VASP differed by 0.01 eV per atom on average in the coupling's effect on the formation energy.", "The hull is built from a list of measured and predicted phases of these elements, in the same method. Most of those were relaxed by a learned potential and then loosely by DFT, which in a few left the potential's cell as it was.", "A label such as Ga1 counts that element's sites, in the structure's order.", "The formation energy is relative to bcc Ba, α-Ga and solid I₂.", "Our list of phases has no other structure of this formula, so none was compared.", "The gap of a halide in r²SCAN+rVV10 is typically 25 to 35% too narrow, by our tests."], "structure": {"cell": {"a": 7.591, "c": 23.478}, "sites": [["Ba", "3a", 0, 0, 0], ["Ga", "3a", 0, 0, 0.2804], ["Ga", "3a", 0, 0, 0.3831], ["I", "9b", 0.002, 0.3602, 0.0912], ["I", "9b", 0.008, 0.654, 0.9053]], "relaxed_in": "r²SCAN+rVV10", "before_relaxation": {"source": "a calculated one from the Open Quantum Materials Database", "space_group": "R3", "cell": {"a": 8.049, "c": 25.848}, "sites": [["Ba", "3a", 0, 0, 0], ["Ga", "3a", 0, 0, 0.2849], ["Ga", "3a", 0, 0, 0.3797], ["I", "9b", 0.0374, 0.3561, 0.0856], ["I", "9b", 0.0427, 0.6908, 0.9122]]}}, "values": {"formation_energy_eV_per_atom": -1.026, "energy_above_hull_meV_per_atom": 5, "cohesive_energy_eV_per_atom": 2.92, "band_gap_eV": 2.92, "gap_is_direct": false, "least_direct_gap_eV": 3.0, "density_g_per_cm3": 4.41, "volume_Å3_per_atom": 43.39, "magnetic_order": "none", "formation_energy_with_spin_orbit_eV_per_atom": -1.012, "band_gap_with_spin_orbit_eV": 2.82, "least_direct_gap_with_spin_orbit_eV": 2.9, "dimensions_of_bonding": 2, "is_polar": true, "nearest_neighbours_Å": {"Ga–Ga": 2.41, "Ga–I": 2.61, "Ba–I": 3.46}, "neighbours": {"Ba": "6 I (3 at 3.46 and 3 at 3.47 Å) [BaI₆ octahedron, angles 83 to 96°]", "Ga1": "1 Ga at 2.41 Å and 3 I at 2.61 Å [GaI₃, with angles of 107°]", "Ga2": "1 Ga at 2.41 Å and 3 I at 2.61 Å [GaI₃, with angles of 107°]", "I1": "1 Ga at 2.61 Å and 1 Ba at 3.47 Å", "I2": "1 Ga at 2.61 Å and 1 Ba at 3.46 Å"}, "lowest_mixture_of_other_formulas": [{"formula": "GaI2", "space_group": "C2/m", "share_of_atoms": 0.667, "formation_energy_eV_per_atom": -0.499, "structure_is_by_analogy": true}, {"formula": "BaI2", "space_group": "Pnma", "share_of_atoms": 0.333, "formation_energy_eV_per_atom": -2.096, "structure_is_from": "the Materials Project"}], "energy_above_that_mixture_meV_per_atom": 5}, "notes_on_the_results": {"notes": ["DFT reaches this structure both by itself and after a learned potential has taken the relaxation's first steps. No distortion of lower symmetry was looked for, except any that an order of spins or orbitals brings, so the crystal may be unstable against one.", "Through its 6 I, Ba shares corners with 6 Ga. Through its 3 I, each Ga shares corners with 3 Ba.", "The strongest bonds, judged by their lengths, form layers, and the shortest contact between those is I–I at 4.24 Å.", "The GaI₂ in the mixture lies 15 meV per atom below a measured form, which is in space group R3c (COD 1537330).", "No moments survive from a start with parallel spins.", "The band gap is indirect, from the zone-boundary point k = (0, 0.5, 1) to a point near k = (0.67, −0.32, 0.37). At their nearest, the two edges' k-points lie 0.29 Å⁻¹ apart. The least direct gap lies at a point near k = (0.22, 0.39, 0.92). Here k is in the reciprocal axes of the conventional cell."]}, "run_times": {"relaxation_and_ground_state": ["The learned potential PET-MAD, first guess at the structure, which DFT may not use (9 atoms): 21 s on 4 vCPUs (Intel Xeon).", "Our DFT code, r²SCAN+rVV10 single point, 3 runs (9 atoms): from 8 s (16 k-points) to 17 s (25 k-points, spin-polarised) on 4 vCPUs, summing to 39 s.", "Our DFT code, r²SCAN+rVV10 relaxation, 3 runs (9 atoms): from 7 s (16 k-points, 2 steps) to 35 s (16 k-points, 6 steps) on 4 vCPUs, summing to 57 s.", "Our DFT code, r²SCAN+rVV10 relaxation (9 atoms, 100 k-points, 2 steps): 11 s on 16 vCPUs (AMD EPYC).", "Our DFT code, r²SCAN+rVV10 single point with band energies (9 atoms, 25 k-points, bands at 52 k-points): 11 s on 16 vCPUs (AMD EPYC).", "Our DFT code, r²SCAN+rVV10 single point with band energies, 2 runs (9 atoms, 25 k-points): 25 s (bands at 30 k-points) and 40 s (bands at 54 k-points) on 4 vCPUs.", "Our DFT code, r²SCAN+rVV10+SOC single point with band energies (9 atoms, 16 k-points, bands at 10 k-points): 16 s on 16 vCPUs (Intel Xeon).", "Together these used 22 vCPU-minutes."]}}